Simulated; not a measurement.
{"formula": "TeO2", "space_group": "Ima2", "property": "surface energy and band edges", "of": {"face": "(1 1 0)", "termination": "O, with Te at 1.31 Å beneath it as cut"}, "method": {"name": "r²SCAN on a slab", "program": "dft"}, "notes": ["The cut isn't flat, but goes round some atoms.", "The cut breaks 6.0 Te–O (2.11 Å) bonds per nm², for the two new faces together.", "The slab is bare and stoichiometric. A learned potential (PET-OMat) chose its cut and starting positions, from which r²SCAN relaxed it, with its middle held.", "The values leave out spin–orbit coupling.", "The remaining notes are on the crystal's structure and ground state.", "The gap in r²SCAN is typically 20 to 30% too narrow, by our tests.", "With spin–orbit coupling a gap in r²SCAN is usually too narrow, so it needn't be nearer the real one than the gap without."], "caution": "Some of these results are doubtful; see the notes after them.", "structure": {"cell": {"a": 6.885, "b": 13.096, "c": 4.502}, "sites": [["Te", "4b", 0.25, 0.127, 0], ["Te", "4b", 0.25, 0.6437, 0.2071], ["O", "4b", 0.25, 0.5146, 0.517], ["O", "4b", 0.25, 0.7048, 0.5908], ["O", "8c", 0.0556, 0.148, 0.7104]], "relaxed_in": "r²SCAN", "starting_structure": "a calculated one from the Alexandria database", "slab": {"atoms": 36, "thickness_A": 18.3, "surface_cell": {"a": 4.5, "b": 7.73, "gamma": 73.1}}}, "values": {"surface_energy_J_per_m2": null, "ionisation_energy_eV": null, "electron_affinity_eV": null}, "ground_state": {"method": "r²SCAN", "program": "dft", "energy_above_hull_meV_per_atom": 35, "magnetic_order": "none"}, "notes_on_the_results": {"notes": ["More than 3.5 Å below the face, neighbouring atoms move 0.6 Å against each other as the slab relaxes, so it may no longer be a piece of this crystal. So its figures are unreliable, and none is given as a value.", "The remaining notes are on the crystal's structure and ground state.", "The crystal lies 35 meV per atom above another structure of this formula, a measured one (COD 1520934) in space group P2_12_12_1.", "Another structure of this formula, a measured one (COD 1530871) in space group P4_32_12, lies 34 meV per atom below the crystal."], "on_the_method": {"known_error": "None applies, since it gives no value."}}, "run_times": {"this_property": ["The learned potential PET-OMat, first guess at the structure, which DFT may not use (12 atoms): 11 s on 4 vCPUs (Intel Xeon).", "The learned potential PET-OMat, screening and relaxations of candidate slabs, 4 runs (at most 128 atoms): from 1.8 min (1 face) to 9.5 min (13 faces) on 16 vCPUs (AMD EPYC), summing to 19 min.", "r²SCAN relaxation in a fixed cell, 6 runs (cell with vacuum): from 10 s (24 atoms, 12 k-points, 6 steps) to 34 s (36 atoms, 16 k-points, 11 steps) on 16 vCPUs, summing to 2.1 min.", "r²SCAN single point, 12 runs: from 9 s (12 atoms, 54 k-points) to 47 s (36 atoms, 15 k-points, cell with vacuum) on 4 vCPUs, summing to 5.0 min.", "r²SCAN single point, 14 runs: from 14 s (12 atoms, 1,024 k-points) to 20 min (192 atoms, 20 k-points, cell with vacuum) on 16 vCPUs, summing to 49 min.", "r²SCAN single point with band energies, 3 runs (36 atoms, 15 k-points, cell with vacuum): from 26 s (bands at 26 k-points) to 46 s (bands at 22 k-points) on 16 vCPUs, summing to 1.9 min.", "r²SCAN single point with band energies, 2 runs (12 atoms, bands at 1 k-point): 5 s (32 k-points) and 5 s (45 k-points) on 4 vCPUs (AMD EPYC).", "HSE06 single point with band energies (12 atoms, 32 k-points, bands at 5 k-points): 14 s on 16 vCPUs (AMD EPYC).", "HSE06 single point, 2 runs (24 atoms, cell with vacuum): 17 s (6 k-points) and 47 s (9 k-points) on 16 vCPUs.", "Together these used 20 vCPU-hours.", "These runs were for 7 cuts of its faces together."]}}